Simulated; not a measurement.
{"formula": "Li4Al3Si3O12Cl", "space_group": "P-43n", "property": "relaxed structure and formation energy", "method": {"name": "r²SCAN", "program": "dft", "known_error": "On oxides and halides in our tests, it missed measured formation enthalpies by 0.07 eV per atom and volumes by 1% on average. Its competing phases and elements may have used any of our builds. Put on one zero, their energies agreed within 0.13 meV per atom in nine of ten, but about one magnetic run in fifty ended in another state."}, "notes": ["A learned potential took the relaxation's first steps, and DFT finished it. No distortion of lower symmetry was looked for, except any that an order of spins or orbitals brings, so the crystal may be unstable against one.", "The hull is built from a list of measured and predicted phases of these elements, in the same method. Most of those were relaxed by a learned potential and then loosely by DFT, which in a few left the potential's cell as it was.", "Our list of phases has no other structure of this formula, so none was compared.", "The gap in r²SCAN is typically 20 to 30% too narrow, by our tests."], "structure": {"cell": {"a": 8.425}, "sites": [["Li", "8e", 0.1743, 0.1743, 0.1743], ["Al", "6c", 0.25, 0.5, 0], ["Si", "6d", 0.25, 0, 0.5], ["O", "24i", 0.0927, 0.3683, 0.6433], ["Cl", "2a", 0, 0, 0]], "relaxed_in": "r²SCAN", "before_relaxation": {"source": "a calculated one from the Materials Project", "space_group": "P-43n", "cell": {"a": 8.532}, "sites": [["Li", "8e", 0.1743, 0.1743, 0.1743], ["Al", "6c", 0.25, 0.5, 0], ["Si", "6d", 0.25, 0, 0.5], ["O", "24i", 0.0911, 0.3676, 0.6438], ["Cl", "2a", 0, 0, 0]]}}, "values": {"formation_energy_eV_per_atom": -2.953, "energy_above_hull_meV_per_atom": 5, "cohesive_energy_eV_per_atom": 5.84, "band_gap_eV": 6.04, "gap_is_direct": true, "least_direct_gap_eV": 6.04, "density_g_per_cm3": 2.33, "volume_Å3_per_atom": 13.0, "magnetic_order": "none", "dimensions_of_bonding": 3, "is_polar": false, "nearest_neighbours_Å": {"Si–O": 1.63, "Al–O": 1.75, "Li–O": 2.01, "Li–Cl": 2.54}, "neighbours": {"Li": "3 O at 2.01 Å and 1 Cl at 2.54 Å [LiO₃Cl tetrahedron, angles 106 to 113°]", "Al": "4 O at 1.75 Å [AlO₄ tetrahedron]", "Si": "4 O at 1.63 Å [SiO₄ tetrahedron]", "O": "1 Si at 1.63 Å, 1 Al at 1.75 Å (Si–O–Al 124°) and 1 Li at 2.01 Å", "Cl": "4 Li at 2.54 Å"}, "shortest_distances_of_other_pairs_Å": {"Al–Si": 2.98, "Li–Al": 3.18, "Li–Si": 3.18}, "lowest_mixture_of_other_formulas": [{"formula": "LiAlSiO4", "space_group": "R3", "share_of_atoms": 0.913, "formation_energy_eV_per_atom": -3.042, "structure_is_from": "the Materials Project"}, {"formula": "LiCl", "space_group": "Fm-3m", "share_of_atoms": 0.087, "formation_energy_eV_per_atom": -2.071, "structure_is_from": "the Materials Project"}], "energy_above_that_mixture_meV_per_atom": 5}, "notes_on_the_results": {"notes": ["Through its 3 O and 1 Cl, Li shares corners with 3 Li (Li–Cl–Li 109°), 3 Al and 3 Si. Through its 4 O, Al shares corners with 4 Li and 4 Si. Through its 4 O, Si shares corners with 4 Li and 4 Al.", "The formation energy is relative to bcc Li, fcc Al, diamond Si, O₂ molecules and Cl₂ molecules.", "The relaxed crystal is itself among the listed phases, one from the Materials Project, and the Materials Project or the COD lists a sample in its space group.", "No moments survive from a start with parallel spins.", "The band gap is direct, at Γ."]}, "run_times": {"relaxation_and_ground_state": ["The learned potential PET-MAD, first guess at the structure, which DFT may not use (46 atoms): 21 s on 4 vCPUs (Intel Xeon).", "r²SCAN single point, 2 runs (46 atoms): 14 s (3×3×3 k-mesh, spin-polarised) and 17 s (5×5×5 k-mesh) on 16 vCPUs (AMD EPYC).", "r²SCAN relaxation (46 atoms, 3×3×3 k-mesh, 5 steps): 13 s on 16 vCPUs (AMD EPYC).", "r²SCAN single point with band energies, 2 runs (46 atoms, 3×3×3 k-mesh, bands at 26 k-points): 22 to 23 s each on 16 vCPUs (AMD EPYC).", "r²SCAN single point with band energies (46 atoms, 3×3×3 k-mesh, bands at 3 k-points): 25 s on 4 vCPUs (AMD EPYC).", "Together these used 27 vCPU-minutes."]}}